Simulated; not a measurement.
{"formula": "YHf2Zn9", "space_group": "R-3m", "property": "orbital make-up of the electronic states", "method": {"name": "r²SCAN, with Löwdin's projections of the states", "program": "our DFT code", "known_error": "In our tests on 61 crystals, our DFT code and VASP agreed within 0.05 eV on a centre and 1 point on a share nine times in ten, but another choice of orbitals often changes a share by 10 to 60% of itself, and typically moves a centre by 0.1 eV, or by 0.3 for an early metal's d and 0.7 for a metal's p."}, "notes": ["Our DFT code projects the states on free atoms' orbitals, made orthogonal by Löwdin's method, and our own script averages over energy, so counts and shares are approximate.", "A shell's centre is the mean energy of the middle 80% of its filled states, over all its element's atoms, and its marks are the means around their 10% and 90% points. Its count includes its share of the bonds, so a formally empty shell has one too.", "In our tests against measurement (in arXiv:1505.05245 and arXiv:2007.11150), r²SCAN put the d states of Zn and Cd 1.6 to 3.2 eV too high.", "Energies are from the Fermi level, and states are counted down to −17 eV. A shell may have gaps between its marks, so its centre is a mean and needn't be a level. Weight in a distant band can pull a mark far out, and the centre too.", "Densities of states are of both spins, and are converged to about 5%, except beside narrow peaks and in dips. Those at the Fermi level are averaged over about 0.1 eV, so beside a steep edge they take in its tail.", "The rest of the states lies in shells that aren't named, such as most elements' outer s, or in no orbital, as between the atoms. Most metals' empty p shells aren't projected on, so their neighbours' counts and shares take in part of that weight.", "The d shell of Y is wide enough to take in part of the neighbours' states, so its weight in the filled states and at the Fermi level can be too high.", "These states are calculated without spin–orbit coupling, which would split Hf 5d.", "The remaining notes are on the crystal's structure and ground state.", "r²SCAN can give a metal moments that are too large, or that the real one lacks, and can choose the wrong order."], "values": {"filled_shells": {"Y 4d": {"electrons_per_atom": 2.9, "centre_eV": -2.2, "lower_mark_eV": -6.9, "upper_mark_eV": -0.3}, "Hf 5d": {"electrons_per_atom": 3.6, "centre_eV": -1.77, "lower_mark_eV": -5.9, "upper_mark_eV": -0.3}, "Zn 3d": {"electrons_per_atom": 9.9, "centre_eV": -7.56, "lower_mark_eV": -8.2, "upper_mark_eV": -7.0}}, "states_at_the_fermi_level_per_eV_per_atom": 0.46, "mean_states_per_eV_per_atom_in_ranges_from_the_fermi_level": {"−1.5 to 0 eV": 0.52, "−0.3 to 0 eV": 0.44, "0 to 0.3 eV": 0.45, "0 to 1.5 eV": 0.32}, "shares_at_the_fermi_level_percent": {"Hf 5d": 48, "Y 4d": 17, "Zn 3d": 2, "the rest": 33}, "states_at_the_fermi_level_per_eV_per_atom_of_its_element": {"Y 4d": 0.94, "Hf 5d": 1.32, "Zn 3d": 0.014}}, "structure": {"cell": {"a": 5.207, "c": 24.908}, "sites": [["Y", "3a", 0, 0, 0], ["Hf", "6c", 0, 0, 0.1446], ["Zn", "3b", 0, 0, 0.5], ["Zn", "6c", 0, 0, 0.3352], ["Zn", "18h", 0.1631, 0.8369, 0.2481]], "relaxed_in": "r²SCAN", "starting_structure": "a calculated one from the Alexandria database"}, "ground_state": {"method": "r²SCAN", "program": "our DFT code", "energy_above_hull_meV_per_atom": 0, "magnetic_order": "ferromagnetic"}, "notes_on_the_results": {"notes": ["Within 1.5 eV of the Fermi level the density of states, per eV and atom and averaged over about 0.1 eV, is highest (0.64) at −0.60 eV. It stays above half of that from −2.33 to +0.68 eV, which reaches beyond those 1.5 eV. Within 1.5 eV of the Fermi level it is lowest (0.19) at +1.00 eV."]}, "run_times": {"this_property": ["Our DFT code, r²SCAN single point with density of states, 2 runs (12 atoms, 15×15×15 k-mesh for the density of states, spin-polarised): 1.8 min (12×12×12 k-mesh) and 1.8 min (8×8×8 k-mesh) on 16 vCPUs (AMD EPYC)."]}}